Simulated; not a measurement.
{"formula": "Y2Ga2Al3", "space_group": "C2/m", "property": "Bader charges", "method": {"name": "r²SCAN, with Bader's analysis of the density", "program": "our DFT code", "known_error": "In our tests on over 100 crystals, our DFT code's and VASP's mean charges of an element differed by 0.01 e in the median, and by about 0.3 e at most, in perchlorates, where our DFT code's match a calculation with all the electrons."}, "notes": ["Sites are numbered by element in the order of the structure's list, and are given only where an element's atoms differ by 0.05 e or more.", "A Bader charge is not an oxidation state: in a salt it's usually smaller, and in an alloy it also counts how the atoms share the space.", "Our own script averages the atoms' charges, and gives any maximum of the density on a bond between two like atoms of a non-metal or metalloid to those atoms.", "Electrons between the atoms, as in an electride, count as an atom's unless the density has a maximum there."], "values": {"mean_charges_e": {"Y": 1.49, "Ga": -1.59, "Al": 0.07}, "charges_of_unlike_sites_e": {"Al1": -0.06, "Al2": 0.13}, "mean_basin_volumes_Å3": {"Y": 16.5, "Ga": 25.1, "Al": 18.9}}, "structure": {"cell": {"a": 10.443, "b": 4.159, "c": 6.55, "beta": 100.65}, "sites": [["Y", "4i", 0.38, 0, 0.6722], ["Ga", "4i", 0.0931, 0, 0.651], ["Al", "2a", 0, 0, 0], ["Al", "4i", 0.3036, 0, 0.1357]], "relaxed_in": "r²SCAN", "starting_structure": "a calculated one from the Alexandria database"}, "ground_state": {"method": "r²SCAN", "program": "our DFT code", "energy_above_hull_meV_per_atom": 60, "magnetic_order": "none"}, "run_times": {"this_property": ["Our DFT code, r²SCAN single point with Bader charges (7 atoms, 672 k-points): 11 s on 16 vCPUs (AMD EPYC)."]}}